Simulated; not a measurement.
{"formula": "Tl3Er3ZrSe8", "space_group": "R-3m", "property": "band gap", "method": {"name": "HSE06, without phonons or spin–orbit coupling, but for the values that name the coupling", "program": "our DFT code", "known_error": "In our tests on six semiconductors with 4f electrons in the core, HSE06's gap was narrower than the measured one, mostly an edge of absorption, by 0.35 eV on average and by up to 0.6."}, "notes": ["Real 4f levels can lie within the gap, and absorb light below it.", "Coordinates of k are in the reciprocal axes of the conventional cell.", "The remaining notes are on the crystal's structure and ground state.", "Er is calculated as trivalent, with its 4f electrons held in the core, so their moment and levels are left out. Its PAW file is pslibrary's, regenerated with an added f projector that was set by agreement with VASP.", "The ground state's values with spin–orbit coupling are our DFT code's without it, plus the changes that VASP finds in r²SCAN, since our DFT code can't add it with our PAW files that hold 4f electrons in the core."], "values": {"band_gap_eV": 1.21, "gap_type": "direct", "valence_top_at": "zone-boundary point k = (0, 0, 1.5)", "conduction_bottom_at": "zone-boundary point k = (0, 0, 1.5)", "least_direct_gap_eV": 1.21, "band_gap_with_spin_orbit_eV": 1.15, "least_direct_gap_with_spin_orbit_eV": 1.15}, "structure": {"cell": {"a": 8.042, "c": 23.246}, "sites": [["Tl", "9d", 0.5, 0, 0.5], ["Er", "9e", 0.5, 0, 0], ["Zr", "3a", 0, 0, 0], ["Se", "6c", 0, 0, 0.2653], ["Se", "18h", 0.161, 0.839, 0.0667]], "relaxed_in": "r²SCAN+rVV10", "starting_structure": "a calculated one from the Alexandria database"}, "ground_state": {"method": "r²SCAN+rVV10", "program": "our DFT code", "energy_above_hull_meV_per_atom": 11, "band_gap_eV": 0.88, "band_gap_with_spin_orbit_eV": 0.82, "magnetic_order_without_4f_moments": "none"}, "notes_on_the_results": {"notes": ["The gap with spin–orbit coupling is HSE06's, less the 0.06 eV that the coupling takes from the gap in VASP's r²SCAN on this structure. That is only an estimate. The least direct gap with it is estimated in the same way. The coupling can't be added in our DFT code, since our PAW files with 4f electrons in the core are only scalar-relativistic."]}, "run_times": {"this_property": ["Our DFT code, HSE06 single point with band energies (15 atoms, 50 k-points, bands at 2 k-points): 3.4 min on 16 vCPUs (Intel Xeon)."]}}